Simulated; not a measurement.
{"formula": "CaAs2", "space_group": "Pnma", "property": "Bader charges", "method": {"name": "r²SCAN, with Bader's analysis of the density", "program": "our DFT code", "known_error": "In our tests on over 100 crystals, our DFT code's and VASP's mean charges of an element differed by 0.01 e in the median, and by about 0.3 e at most, in perchlorates, where our DFT code's match a calculation with all the electrons."}, "notes": ["Sites are numbered by element in the order of the structure's list, and are given only where an element's atoms differ by 0.05 e or more.", "A Bader charge is not an oxidation state: in a salt it's usually smaller, and in an alloy it also counts how the atoms share the space.", "Our own script averages the atoms' charges, and gives any maximum of the density on a bond between two like atoms of a non-metal or metalloid to those atoms.", "Electrons between the atoms, as in an electride, count as an atom's unless the density has a maximum there."], "caution": "The crystal's structure or ground state is in some doubt; see the notes after the results.", "structure": {"cell": {"a": 6.981, "b": 3.752, "c": 10.6}, "sites": [["Ca", "4c", 0.194, 0.25, 0.1219], ["As", "4c", 0.1407, 0.25, 0.4124], ["As", "4c", 0.1571, 0.25, 0.8293]], "relaxed_in": "r²SCAN", "starting_structure": "a calculated one from the Alexandria database"}, "values": {"mean_charges_e": {"Ca": 1.41, "As": -0.71}, "charges_of_unlike_sites_e": {"As1": -0.59, "As2": -0.82}, "mean_basin_volumes_Å3": {"Ca": 14.0, "As": 27.7}}, "ground_state": {"method": "r²SCAN", "program": "our DFT code", "energy_above_hull_meV_per_atom": 21, "magnetic_order": "none"}, "notes_on_the_results": {"notes": ["The remaining notes are on the crystal's structure and ground state.", "The ground state's bands, in r²SCAN, touch or overlap only slightly, and that functional can close a real gap."]}, "run_times": {"this_property": ["Our DFT code, r²SCAN single point with Bader charges (12 atoms, 336 k-points): 14 s on 16 vCPUs (AMD EPYC)."]}}